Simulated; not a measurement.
{"formula": "InSnF3", "space_group": "Cmcm", "property": "orbital make-up of the electronic states", "method": {"name": "r²SCAN+rVV10, with Löwdin's projections of the states", "program": "our DFT code", "known_error": "In our tests on 61 crystals, our DFT code and VASP agreed within 0.05 eV on a centre and 1 point on a share nine times in ten, but another choice of orbitals often changes a share by 10 to 60% of itself, and typically moves a centre by 0.1 eV, or by 0.3 for an early metal's d and 0.7 for a metal's p."}, "notes": ["Our DFT code projects the states on free atoms' orbitals, made orthogonal by Löwdin's method, and our own script averages over energy, so counts and shares are approximate.", "A shell's centre is the mean energy of the middle 80% of its filled states, over all its element's atoms, and its marks are the means around their 10% and 90% points. Its count includes its share of the bonds, so a formally empty shell has one too.", "What a shell has below the lowest energy that is counted, as in the 2s bands of N, O and F, is left out, so its count can be short.", "Energies are from the valence-band top, and states are counted down to −12 eV, or −17 for In 5s and Sn 5s. A shell may have gaps between its marks, so its centre is a mean and needn't be a level. Weight in a distant band can pull a mark far out, and the centre too.", "The shares of the highest filled and the lowest empty state are means over any states that are degenerate with them. Those within 0.3 eV can differ, since a flatter band nearby can outweigh that state.", "The rest of the states lies in shells that aren't named, such as most elements' outer s, or in no orbital, as between the atoms.", "These states are calculated without spin–orbit coupling, which would split In 5p and Sn 5p.", "The remaining notes are on the crystal's structure and ground state.", "The gap of a halide in r²SCAN+rVV10 is typically 25 to 35% too narrow, by our tests."], "structure": {"cell": {"a": 4.329, "b": 14.129, "c": 6.049}, "sites": [["In", "4c", 0, 0.1669, 0.25], ["Sn", "4c", 0, 0.4262, 0.25], ["F", "4c", 0, 0.8889, 0.25], ["F", "8f", 0, 0.315, 0.0282]], "relaxed_in": "r²SCAN+rVV10", "starting_structure": "a calculated one from the Alexandria database"}, "values": {"filled_shells": {"In 5s": {"electrons_per_atom": 1.7, "centre_eV": -1.47, "lower_mark_eV": -6.0, "upper_mark_eV": -0.1}, "In 5p": {"electrons_per_atom": 0.6, "centre_eV": -3.83, "lower_mark_eV": -5.8, "upper_mark_eV": -0.4}, "Sn 5s": {"electrons_per_atom": 1.5, "centre_eV": -4.43, "lower_mark_eV": -8.2, "upper_mark_eV": -0.6}, "Sn 5p": {"electrons_per_atom": 1.1, "centre_eV": -3.85, "lower_mark_eV": -6.1, "upper_mark_eV": -0.9}, "F 2p": {"electrons_per_atom": 5.6, "centre_eV": -4.74, "lower_mark_eV": -6.5, "upper_mark_eV": -3.2}}, "shares_within_0.3_eV_of_the_valence_band_top_percent": {"In 5s": 56, "F 2p": 21, "Sn 5s": 13, "In 5p": 6, "Sn 5p": 3, "the rest": 1}, "shares_within_0.3_eV_of_the_conduction_band_bottom_percent": {"Sn 5p": 72, "F 2p": 13, "In 5p": 5, "Sn 5s": 1, "the rest": 7}, "shares_of_the_highest_filled_state_percent": {"In 5s": 36, "Sn 5s": 28, "F 2p": 24, "Sn 5p": 6, "In 5p": 5, "the rest": 1}, "shares_of_the_lowest_empty_state_percent": {"Sn 5p": 70, "F 2p": 14, "In 5p": 8, "the rest": 8}}, "ground_state": {"method": "r²SCAN+rVV10", "program": "our DFT code", "energy_above_hull_meV_per_atom": 106, "magnetic_order": "none"}, "run_times": {"this_property": ["Our DFT code, r²SCAN+rVV10 single point with density of states (10 atoms, 144 k-points, 1,764-point k-mesh for the density of states): 22 s on 16 vCPUs (AMD EPYC)."]}}